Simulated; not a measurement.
{"formula": "FeIr2", "space_group": "Cm", "property": "band gap", "method": {"name": "HSE06, without phonons or spin–orbit coupling", "program": "dft", "known_error": "In our tests HSE06 closed several narrow gaps, of up to 0.3 eV, and an optical one of 0.75 eV. A zero can also be false where the real crystal has a lower symmetry."}, "notes": ["The remaining notes are on the crystal's structure and ground state.", "r²SCAN puts the magnetic metals Cr, Fe and Co too low in energy beside many of their compounds, so one that has been made can seem unstable, most of all where that element is among its competing phases.", "r²SCAN can give a metal moments that are too large, or that the real one lacks, and can choose the wrong order."], "structure": {"cell": {"a": 9.772, "b": 2.71, "c": 6.382, "beta": 104.5}, "sites": [["Fe", "2a", 0, 0, 0], ["Fe", "2a", 0.3303, 0, 0.6766], ["Ir", "2a", 0.0527, 0, 0.6213], ["Ir", "2a", 0.3876, 0, 0.2829], ["Ir", "2a", 0.6657, 0, 0.3398], ["Ir", "2a", 0.7245, 0, 0.9485]], "relaxed_in": "r²SCAN", "starting_structure": "a calculated one from the Alexandria database"}, "values": {"band_gap_eV": 0.0}, "ground_state": {"method": "r²SCAN", "program": "dft", "energy_above_hull_meV_per_atom": 36, "band_gap_eV": 0.0, "band_gap_with_spin_orbit_eV": 0.0, "magnetic_order": "antiferromagnetic"}, "run_times": {"this_property": ["HSE06 single point with band energies (12 atoms, 120 k-points, bands at 12 k-points, spin-polarised): 2.3 min on 16 vCPUs (AMD EPYC).", "HSE06 single point (12 atoms, 120 k-points, spin-polarised): 64 s on 16 vCPUs (AMD EPYC).", "Together these used 54 vCPU-minutes."]}}